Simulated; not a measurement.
{"formula": "Bi2O3", "space_group": "P-3m1", "property": "effective masses", "method": {"name": "r²SCAN without spin–orbit coupling or phonons, as the bare bands' conductivity masses, averaged over each edge's carriers at 300 K", "program": "The DFT code and BoltzTraP2 26.3.1", "known_error": "Without spin–orbit coupling, masses in compounds of Tl, Pb, Bi, Po or At can be far off, and in our tests on two lead chalcogenides were about four times the measured ones or more."}, "notes": ["A carrier's mass is the harmonic mean over directions.", "The distance to the next band is the least at one k-point, among the states within 0.1 eV of the edge.", "Spin–orbit coupling on its heavy atoms can change the masses markedly.", "The remaining notes are on the crystal's structure and ground state.", "The gap in r²SCAN is typically 20 to 30% too narrow, by our tests.", "With spin–orbit coupling a gap in r²SCAN is usually too narrow, so it needn't be nearer the real one than the gap without."], "caution": "Some of these results are doubtful; see the notes after them.", "structure": {"cell": {"a": 3.861, "c": 5.933}, "sites": [["Bi", "2d", "1/3", "2/3", 0.2443], ["O", "1a", 0, 0, 0], ["O", "2d", "1/3", "2/3", 0.6311]], "relaxed_in": "r²SCAN", "starting_structure": "a calculated one from the Alexandria database"}, "values": {"electron_mass_mₑ": 0.31, "electron_masses_by_direction_mₑ": {"in the ab plane": 0.35, "along c": 0.25}, "electron_density_of_states_mass_mₑ": 0.73, "effective_density_of_conduction_states_at_300_K_per_cm3": 1.6e+19, "conduction_bottom_at": "L", "distance_to_the_next_conduction_band_eV": 3.03, "hole_mass_mₑ": 1.0, "hole_masses_by_direction_mₑ": {"in the ab plane": 1.0, "along c": 1.1}, "hole_density_of_states_mass_mₑ": 2.7, "effective_density_of_valence_states_at_300_K_per_cm3": 1.1e+20, "valence_top_at": "M", "distance_to_the_next_valence_band_eV": 1.53}, "ground_state": {"method": "r²SCAN", "program": "dft", "energy_above_hull_meV_per_atom": 104, "magnetic_order": "none"}, "notes_on_the_results": {"notes": ["With spin–orbit coupling the conduction bottom is at A, so the electrons' masses may differ from these.", "The remaining notes are on the crystal's structure and ground state.", "The crystal lies 104 meV per atom above another structure of this formula, a measured one (COD 1526458) in space group P2_1/c."]}, "run_times": {"this_property": ["r²SCAN single point with band energies, 5 runs (5 atoms, 144 k-points): from 6 s (bands at 82 k-points) to 14 s (bands at 320 k-points) on 4 vCPUs (Intel Xeon), summing to 46 s.", "BoltzTraP2, band interpolation and Boltzmann transport (5 atoms, 2 bands, 578 irreducible k-points): 8 s on 4 vCPUs (Intel Xeon).", "Together these used 3.6 vCPU-minutes."]}}